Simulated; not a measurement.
{"series": "Permittivity and gap: anatase TiO₂ with 1 In for Ti and 1 M for Ti in 8 formula units, in the lowest arrangement found, stress-free", "what_changes": "M", "about": "These values are gathered from the members' own records, and the series may have further members that aren't given here. A pair of members is compared in the methods that have both. The methods disagree on it if two put it in opposite orders, each by more than any stated margin, and it's otherwise too close to tell if one is within that margin. Signs are counted likewise. A percentage is null where the mean size is within the margin. Agreement between methods doesn't show that they're right.", "quantities": [{"quantity": "1000 over the mean static permittivity", "methods_and_checks": ["DFT in VASP at 0 K, in small ordered cells, from structures that the learned potential PET-MAD proposed. Each functional has its own relaxations. A ferroelectric cell's permittivity is that of one frozen domain. So a dopant or strain that makes it more polar can lower it here, and yet raise it at room temperature, by bringing the Curie point nearer. No such permittivity has a check against measurements. Of the checks against measurements that bear on such cells, r²SCAN+rVV10 passed 1 and missed 3, as the members' records say. It missed the check of changes with doping and alloying. A doped cell is one arrangement in one shape of cell, either of which can decide the sign of a change."], "agreement": {"margin": 0.5, "all methods": {"on_each_pair's_order": {"agree": 4, "disagree": 2}}}}, {"quantity": "the permittivity between fields of ±1 MV/cm along the most polarisable axis", "methods_and_checks": ["DFT in VASP at 0 K, in small ordered cells, from structures that the learned potential PET-MAD proposed. Each functional has its own relaxations. Of the checks against measurements that bear on such cells, r²SCAN+rVV10 passed none and missed 1, as the members' records say. A doped cell is one arrangement in one shape of cell, either of which can decide the sign of a change."], "agreement": {"margin": 2.1, "all methods": {"on_each_pair's_order": {"agree": 6, "disagree": 0}}}}, {"quantity": "the gap, in eV", "methods_and_checks": ["DFT in VASP at 0 K, in small ordered cells, from structures that the learned potential PET-MAD proposed. Each functional has its own relaxations, but for the hybrids and any G₀W₀, which are on the r²SCAN+rVV10 structures. Of the checks against measurements that bear on such cells, HSE06 passed 1 and missed none, as the members' records say. A doped cell is one arrangement in one shape of cell, either of which can decide the sign of a change."], "agreement": {"margin": 0.02, "all methods": {"on_each_pair's_order": {"agree": 6, "disagree": 0}}}}]}